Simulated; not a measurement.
{"formula": "As", "space_group": "R-3m", "property": "relaxed structure and ground state", "method": {"name": "optB88-vdW", "program": "VASP 6.6.1", "in_general": "The crystal is relaxed with density functional theory in VASP, a plane-wave PAW code, using optB88-vdW, a nonlocal van der Waals functional, with spin. DFT starts from a learned potential's guess (PET-MAD or PET-OMat) where that lies near the starting structure, and from the starting structure too where the guess goes far. A few collinear magnetic orders are tried wherever a moment survives, and the relaxation keeps the starting symmetry unless such an order lowers it. All this is at 0 K, for perfectly ordered crystals, without zero-point energy, spin–orbit coupling or a Hubbard U. VASP gives the energies, forces and stresses, and our own optimiser moves the atoms and the cell, with the stress corrected for the finite cutoff."}, "notes": ["Formation energy: 0.000 eV per atom, from grey As (space group R-3m)."], "values": {"volume_Å3_per_atom": 23.01, "density_g_per_cm3": 5.41, "formation_energy_eV_per_atom": 0.0, "band_gap_eV": 0.0, "magnetic_order": "none"}, "structure": {"cell": {"a": 3.806, "c": 11.002}, "sites": [["As", "6c", 0, 0, 0.2255]], "relaxed_in": "optB88-vdW", "starting_structure": "a measured one from the Crystallography Open Database", "before_relaxation": {"space_group": "R-3m", "cell": {"a": 3.76, "c": 10.547}, "sites": [["As", "6c", 0, 0, 0.2271]]}}, "measured": ["Measured at 299 K: a = 3.760 Å and c = 10.547 Å (Schiferl and Barrett, Journal of Applied Crystallography, 1969; COD 9009652). The relaxed volume is 6.9% larger. In the measured cell, the relaxed fractional coordinates put every atom within 0.02 Å of its measured place."], "notes_on_the_results": {"notes": ["Relaxed As: space group R-3m, 2 atoms in the primitive cell, 23.01 Å³ per atom, 5.41 g/cm³", "Neighbours: As has 3 As at 2.55 Å.", "The strongest bonds, judged by their lengths, form layers, and the shortest contact between those is As–As at 3.23 Å.", "DFT ends in this structure both from the starting structure and from a learned potential's guess.", "Magnetism: no moments survive from a start with parallel spins.", "Band gap (optB88-vdW): none, as the valence and conduction bands overlap, by at least 0.58 eV. The density of states at the Fermi level, averaged over about 0.1 eV, is 0.11 per eV per atom."]}, "run_times": {"this_calculation": ["VASP, optB88-vdW single point, 2 runs (2 atoms, spin-polarised, light settings): 13 s (108 k-points) and 13 s (100 k-points) on 16 vCPUs (AMD EPYC).", "The learned potential PET-OMat, finite-difference Hessian to precondition DFT's relaxation, 5 runs (2 atoms): 7 to 9 s each on 4 vCPUs (AMD EPYC), summing to 42 s.", "VASP, optB88-vdW relaxation, 5 runs (2 atoms): from 34 s (100 k-points, 4 steps) to 1.9 min (14×14×14 k-mesh, 3 steps) on 16 vCPUs, summing to 6.4 min.", "VASP, optB88-vdW single point with band energies (2 atoms, 1,024 k-points, bands at 1,393 k-points): 79 s on 16 vCPUs (AMD EPYC).", "Together these used 2.2 vCPU-hours."]}}